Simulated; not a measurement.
{"formula": "Ra2H2Te", "space_group": "I4/mmm", "property": "refractive index and optical absorption", "method": {"name": "r²SCAN with spin–orbit coupling, by independent particles, with the shift that would give HSE06's gap without the coupling, and without excitons, local fields or phonons", "program": "dft", "known_error": "In our tests it missed 15 measured gaps of compounds of Tl, Pb or Bi by 0.4 eV on average, mostly too low, and eight refractive indices were 4% too high."}, "notes": ["Each transition is smeared by 0.1 eV, which limits how well an onset is placed.", "The onsets share the error of HSE06's gap. In our tests on 150 semiconductors to which it gave 1 to 4 eV, HSE06 missed the measured gap by 0.3 eV on average, and was up to about 1 eV too narrow in ionic ones.", "The remaining notes are on the crystal's structure and ground state.", "Nearly all the compounds of Ra from which the hull is built are copies of like elements' compounds, so a missing competing phase is likelier than usual.", "The gap in r²SCAN+rVV10 is typically 20 to 30% too narrow, by our tests.", "With spin–orbit coupling a gap in r²SCAN+rVV10 is usually too narrow, so it needn't be nearer the real one than the gap without."], "values": {"refractive_index_at_long_wavelengths": 2.24, "electronic_permittivity": 5.04, "refractive_index_at_589_nm": 2.4, "refractive_index_at_589_nm_by_polarisation": {"across c": 2.39, "along c": 2.43}, "birefringence_at_long_wavelengths": 0.002, "birefringence_at_589_nm": 0.04, "abbe_number": null, "onset_of_direct_absorption_at_1_per_μm_eV": 2.52, "onset_above_band_gap_eV": 0.2, "onset_of_direct_absorption_at_10_per_μm_eV": 3.51, "direct_absorption_at_589_nm_per_μm": 0, "efficiency_of_an_ideal_solar_cell_0.5_μm_thick_by_direct_absorption_percent": 11.1}, "structure": {"cell": {"a": 4.5, "c": 14.289}, "sites": [["Ra", "4e", 0, 0, 0.36], ["H", "4d", 0, 0.5, 0.25], ["Te", "2a", 0, 0, 0]], "relaxed_in": "r²SCAN+rVV10", "starting_structure": "a guess, made by putting other elements into another crystal's structure, with its cell estimated from like compounds, by learned potentials and a fit to DFT's volumes"}, "ground_state": {"method": "r²SCAN+rVV10", "program": "dft", "energy_above_hull_meV_per_atom": 0, "magnetic_order": "none"}, "notes_on_the_results": {"notes": ["Every transition is moved up by 0.37 eV, which without the coupling would make the least direct gap 2.62 eV, as in HSE06. The coupling narrows r²SCAN's least direct gap by 0.26 eV, to 1.98 eV, which the shift makes 2.36 eV. It narrows r²SCAN's band gap by 0.27 eV, and the same change turns the 2.60 eV in HSE06 into 2.33 eV.", "Some polarisation reaches 1 per μm at 2.43 eV, and at 2.93 eV all of them do, a spread of 0.50 eV. By axis, it is first reached at 2.93 eV across c and 2.43 eV along c.", "Up to 9 eV, the mean ε₂, smoothed by 0.1 eV, has a peak of 8.0 at 5.1 eV.", "The mean index rises by 0.1639 from 656 to 486 nm, for an Abbe number of 8.6, which doesn't count, since the crystal absorbs at or near those wavelengths.", "Sunlight (AM1.5G) offers 8.5 mA/cm² above the band gap of 2.33 eV, of which a film 500 nm thick on a mirror, with no reflection at its front, absorbs 6.0. With only the radiative loss of a perfect absorber with that gap, a film's efficiency would be 11.1%.", "Without the coupling, by the same functional and shift, absorption would reach 1 per μm at 2.76 eV, which is 0.16 eV above its band gap of 2.60 eV; the spread between polarisations would be 0.35 eV; the index at 589 nm would be 2.39; a film's efficiency would be 7.7%."]}, "run_times": {"this_property": ["r²SCAN single point, 2 runs (5 atoms): 5 s (75 k-points) and 15 s (256 k-points) on 4 vCPUs (Intel Xeon).", "r²SCAN single point with band energies, 2 runs (5 atoms, 75 k-points): 8 s (bands at 6 k-points) and 10 s (bands at 54 k-points) on 4 vCPUs (Intel Xeon).", "HSE06 single point with band energies, 2 runs (5 atoms, 75 k-points): 8 s (bands at 1 k-point) and 21 s (bands at 4 k-points) on 16 vCPUs.", "r²SCAN+SOC single point with band energies (5 atoms, 75 k-points, with a search for the band edges over many further k-points): 27 s on 16 vCPUs (Intel Xeon).", "r²SCAN+SOC single point with independent-particle optics (5 atoms, 147 k-points, 18,375-point k-mesh for the optics, 74 empty bands): 12 min on 32 vCPUs (AMD EPYC).", "r²SCAN single point with independent-particle optics (5 atoms, 147 k-points, 18,375-point k-mesh for the optics, 37 empty bands): 3.1 min on 16 vCPUs (Intel Xeon).", "r²SCAN single point with independent-particle optics (5 atoms, 147 k-points, 37 empty bands, k·p interpolation between the k-points): 2.6 min on 4 vCPUs (Intel Xeon).", "Together these used 7.4 vCPU-hours."]}}